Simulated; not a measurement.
{"formula": "LiLa2Ni4Si3", "space_group": "P-4m2", "property": "electric field gradients and quadrupole couplings", "method": {"name": "r²SCAN", "program": "our DFT code", "known_error": "In our tests on 74 crystals, 83 quadrupole couplings of various elements lay typically 10% from the measured ones, and within 25% four times in five, though small ones can be far off."}, "notes": ["The gradients are for atoms at rest. Vzz is the tensor's principal value of largest size. A coupling is the size of eQVzz/h, for the isotope's tabulated quadrupole moment Q (Stone, IAEA, INDC(NDS)-0833, 2021). A site's number counts its element's sites in the structure's order."], "caution": "Some of these results are doubtful; see the notes after them.", "structure": {"cell": {"a": 4.099, "c": 9.611}, "sites": [["Li", "1a", 0, 0, 0], ["La", "2g", 0, 0.5, 0.2499], ["Ni", "1c", 0.5, 0.5, 0.5], ["Ni", "1d", 0, 0, 0.5], ["Ni", "2g", 0, 0.5, 0.8686], ["Si", "1b", 0.5, 0.5, 0], ["Si", "2g", 0, 0.5, 0.6212]], "relaxed_in": "r²SCAN", "starting_structure": "a calculated one from the Alexandria database"}, "values": {"sites": {"Li": {"Vzz_1e21_V_per_m2": 0.18, "asymmetry": 0.0, "isotope": "7Li", "quadrupole_coupling_size_MHz": 0.178, "highest_NQR_line_MHz": 0.089}, "La": {"Vzz_1e21_V_per_m2": -10.2, "asymmetry": 0.33, "Vzz_axis": "at right angles to c", "isotope": "139La", "quadrupole_coupling_size_MHz": 51.0, "highest_NQR_line_MHz": 10.8}, "Ni1": {"Vzz_1e21_V_per_m2": -0.42, "asymmetry": 0.0, "isotope": "61Ni", "quadrupole_coupling_size_MHz": 1.64, "highest_NQR_line_MHz": 0.819}, "Ni2": {"Vzz_1e21_V_per_m2": 0.45, "asymmetry": 0.0, "isotope": "61Ni", "quadrupole_coupling_size_MHz": 1.78, "highest_NQR_line_MHz": 0.89}, "Ni3": {"Vzz_1e21_V_per_m2": 6.85, "asymmetry": 0.48, "isotope": "61Ni", "quadrupole_coupling_size_MHz": 26.8, "highest_NQR_line_MHz": 13.9}, "Si1": {"Vzz_1e21_V_per_m2": 0.06, "asymmetry": 0.0}, "Si2": {"Vzz_1e21_V_per_m2": -0.29, "asymmetry": 0.09}}}, "ground_state": {"method": "r²SCAN", "program": "our DFT code", "energy_above_hull_meV_per_atom": 18, "magnetic_order": "none"}, "notes_on_the_results": {"notes": ["The gradient at Ni1, Ni2 and Ni3 is less sure than the known error says. In our repeats of gradients over 0.3 × 10²¹ V/m² that passed our other checks, our DFT code's and VASP's sizes differed by over a quarter at 17 of 48 sites of Ni and 12 of 44 of Ir, against 4% of all others.", "At Li, Ni1, Ni2, Ni3, Si1 and Si2, a coarser mesh of k-points may change the gradient by up to a quarter, or by 0.04 × 10²¹ V/m² where it is small."]}, "run_times": {"this_property": ["Our DFT code, r²SCAN single point with electric field gradients (10 atoms, 2,352 k-points): 15 s on 16 vCPUs (AMD EPYC).", "Our DFT code, r²SCAN single point with electric field gradients (10 atoms, 1,152 k-points): 91 s on 4 vCPUs (Intel Xeon).", "Together these used 10 vCPU-minutes."]}}